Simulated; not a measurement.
{"formula": "LaRh2B2N", "space_group": "I4/mmm", "property": "plasma frequency and Fermi velocity", "method": {"name": "r²SCAN", "program": "The DFT code and BoltzTraP2 26.3.1", "known_error": "In our tests on 28 metals, its plasma frequencies missed the measured ones by 13% in the median and were mostly too high, most of all in the magnets Fe and FeSn, at 1.7 and 2.6 times the measured."}, "notes": ["BoltzTraP2 interpolated the bands from 4350 irreducible k-points. The sums over the Fermi surface are at 300 K, without spin–orbit coupling. The plasma frequency is Drude's, unscreened. All electrons are taken to have one mean free path λ, which isn't calculated. Correlations that make electrons heavier are left out."], "values": {"plasma_frequency_eV": 4.26, "rms_fermi_velocity_1e5_m_per_s": 7.62, "resistivity_times_mean_free_path_1e-16_ohm_m2": 21.0, "lowest_plasma_frequency_eV": 4.14, "highest_plasma_frequency_eV": 4.49, "resistivity_times_mean_free_path_along_best_axis_1e-16_ohm_m2": 18.9, "resistivity_times_mean_free_path_along_worst_axis_1e-16_ohm_m2": 22.3}, "structure": {"cell": {"a": 3.905, "c": 9.902}, "sites": [["La", "2a", 0, 0, 0], ["Rh", "4d", 0, 0.5, 0.25], ["B", "4e", 0, 0, 0.353], ["N", "2b", 0, 0, 0.5]], "relaxed_in": "r²SCAN", "starting_structure": "a calculated one, made by putting other elements into a structure from the Materials Project or the Crystallography Open Database and relaxing it with the learned potential PET-OMat"}, "ground_state": {"method": "r²SCAN", "program": "dft", "energy_above_hull_meV_per_atom": 0, "magnetic_order": "none"}, "notes_on_the_results": {"notes": ["The plasma frequency is 4.14 eV in the ab plane and 4.49 along c, with a root mean square of 4.26. On their own k-mesh, these sums have 0.15 states per eV and atom at the Fermi level.", "The resistivity times λ is 22.3 × 10⁻¹⁶ Ω m² in the ab plane and 18.9 along c, with a harmonic mean of 21.0."]}, "run_times": {"this_property": ["r²SCAN single point with band energies, 6 runs (6 atoms, 576 k-points): from 9 s (bands at 100 k-points) to 16 s (bands at 320 k-points) on 4 vCPUs (AMD EPYC), summing to 78 s.", "r²SCAN single point with band energies, 4 runs (6 atoms, 576 k-points): from 8 s (bands at 625 k-points) to 16 s (bands at 2,175 k-points) on 16 vCPUs (AMD EPYC), summing to 51 s.", "BoltzTraP2, band interpolation and Boltzmann transport, 4 runs (6 atoms, 3 bands): from 8 s (100 irreducible k-points) to 25 s (1,635 irreducible k-points) on 4 vCPUs (AMD EPYC), summing to 52 s.", "BoltzTraP2, band interpolation and Boltzmann transport (6 atoms, 3 bands, 4,350 irreducible k-points): 85 s on 32 vCPUs (AMD EPYC).", "Together these used 68 vCPU-minutes."]}}